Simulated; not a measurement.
{"material": "ZrO2 with Ba on 6.25% of the cation sites and Nb on 12.5% of the cation sites, stress-free", "wanted": "its permittivity, stiffness and piezoelectric constants", "series": ["Fluorite oxides with 2 Ba on cation sites and 4 Nb on cation sites, in a cell of 32 formula units, stress-free: the host changes", "ZrO2 with 2 X on cation sites and 4 Nb on cation sites, in a cell of 32 formula units, stress-free: the element X changes", "ZrO2 with n Ba on cation sites and 2n Nb on cation sites, in a cell of 32 formula units, stress-free: the number n changes"], "method": "Plane-wave PAW DFT in our DFT code, at 0 K, in a neutral periodic cell of 32 formula units, Zr26Nb4Ba2O64, with a smooth cutoff centred at 570 eV (510 in HSE06). Structures were searched with the learned potential PET-MAD, and relaxed on the forces of r²SCAN+rVV10. The cations are in one fixed quasi-random arrangement. The search for the tetragonal phase leans against forms in which Hf and Zr lose their eighth bond, so such a form can lie lower. The cell's edges are relaxed and its angles held, but for the monoclinic one. Values in r²SCAN, PBEsol, LDA and HSE06 are each relaxed again in that functional, on its own lattice. Gaps are between the last filled and the first empty level on four k-points that include Γ, after a search for lower electronic states. Optical permittivities and Born charges are by perturbation theory, on k-points that our DFT code refines. The ions' harmonic response, the stiffness and the Berry phases are by finite differences on the k-point (¼, ¼, ¼), and in HSE06 on those four points.", "definitions": "Permittivities are relative and at fixed strain, stiffnesses are at fixed field, and piezoelectric constants are the proper ones. All are those of one domain, with no part from moving walls, hopping defects or a change of phase. Axes 1, 2 and 3 are x, y and z, which lie along or near each cell's a, b and c. In the polar phase a is the long axis, and c points along the polarisation as counted from the fluorite structure. The tetragonal phase has a cell like the fluorite's, and its fourfold axis is that of its largest shift, which is usually a. d33f is along c, with the plane across it clamped. A mean is a third of the trace. The effective polar frequency is that at which one vibration with all the Born charges' strength would give the ions' part of the permittivity. The shifts are means along axis 3, for a field or a strain along it, and linearity is tested only there. Coordinations are Hoppe's effective ones.", "known_errors": ["Mean errors of r²SCAN+rVV10 against measurements at room temperature, with marks that were set beforehand: monoclinic and polar fluorites' static permittivity, 17% on 4 values (mark 25%); bulk yttria-stabilised zirconia's static permittivity, 21% on 4 values (mark 20%) and 44% on 1 change with doping, which misses; doped tetragonal and cubic films' static permittivity, 41% on 6 values (mark 25%), which misses; yttria-stabilised zirconia's optical permittivity, 9% on 1 value (mark 10%).", "For HfO2 and its alloys alone, the sizes were off by these amounts: static permittivity −31 to +145% (8 values).", "For ZrO2 and its alloys alone, the sizes were off by these amounts: static permittivity −11 to +27% (6 values); optical permittivity +9% (1 value).", "Laboratories differ by up to about half on these permittivities. Stiffnesses, piezoelectric constants, strained films and uncompensated vacancies weren't checked against measurements.", "Against denser k-meshes, in one or two doped cells, the semilocal permittivities, stiffnesses and e33 moved by 0.2% at most, and the shears' e by under 2%, but the one k-point splits tetragonal HfO2's two equal principal values by up to 6%.", "In 16 polar cells VASP, along our DFT code's patterns of shifts, differed on average by 2.9% in the ions' part of ε33, 3.7% in e33 and 0.6% in C33.", "In 3 doped hafnias, the standard deviation between two or three quasi-random arrangements was 0 to 2% in the monoclinic phase's mean static permittivity, 1 to 5% in the polar one's, 18 to 39% in the tetragonal one's and 7 to 43% in e33.", "In 5 doped zirconias, the standard deviation between two or three quasi-random arrangements was 0 to 1% in the monoclinic phase's mean static permittivity, 1 to 10% in the polar one's, 2 to 7% in the tetragonal one's and 3 to 32% in e33."], "doubts": ["Some of these results are doubtful; see the notes after them."], "phases": {"polar orthorhombic (Pca2₁)": {"mean_static_permittivity": {"r²SCAN+rVV10": 28.8, "r²SCAN": 30.6, "PBEsol": 30.3, "LDA": 27.5, "HSE06": 31.0}, "static_permittivity_11_22_33": {"r²SCAN+rVV10": [25.0, 31.4, 29.9], "r²SCAN": [25.9, 33.9, 31.9], "PBEsol": [26.4, 33.8, 30.7], "LDA": [24.4, 30.2, 27.8], "HSE06": [25.5, 34.9, 32.5]}, "mean_optical_permittivity": {"r²SCAN+rVV10": 5.24, "r²SCAN": 5.19, "PBEsol": 5.72, "LDA": 5.73, "HSE06": 4.79}, "e33_C_per_m2": {"r²SCAN+rVV10": -1.6, "r²SCAN": -1.77, "PBEsol": -1.63, "LDA": -1.62, "HSE06": -2.39}, "e31_C_per_m2": {"r²SCAN+rVV10": -2.43, "r²SCAN": -3.14, "PBEsol": -2.35, "LDA": -1.68, "HSE06": -4.04}, "e32_C_per_m2": {"r²SCAN+rVV10": -2.56, "r²SCAN": -2.77, "PBEsol": -2.46, "LDA": -2.2, "HSE06": -3.09}, "e15_C_per_m2": {"r²SCAN+rVV10": -0.35, "r²SCAN": -0.44, "PBEsol": -0.34, "LDA": -0.23, "HSE06": -0.52}, "e24_C_per_m2": {"r²SCAN+rVV10": 0.65, "r²SCAN": 0.6, "PBEsol": 0.69, "LDA": 0.7, "HSE06": 0.36}, "d33_pm_per_V": {"r²SCAN+rVV10": -1.6, "r²SCAN": -1.9, "PBEsol": -2.1, "LDA": -2.6, "HSE06": -5.2}, "d31_pm_per_V": {"r²SCAN+rVV10": -5.6, "r²SCAN": -10.1, "PBEsol": -5.4, "LDA": -2.1, "HSE06": -18.9}, "d32_pm_per_V": {"r²SCAN+rVV10": -5.5, "r²SCAN": -5.4, "PBEsol": -5.3, "LDA": -4.8, "HSE06": -5.2}, "d15_pm_per_V": {"r²SCAN+rVV10": -4.7, "r²SCAN": -6.9, "PBEsol": -4.8, "LDA": -2.8, "HSE06": -10.1}, "d24_pm_per_V": {"r²SCAN+rVV10": 8.1, "r²SCAN": 7.7, "PBEsol": 9.1, "LDA": 8.6, "HSE06": 4.5}, "d33f_pm_per_V": {"r²SCAN+rVV10": -5.08, "r²SCAN": -5.88, "PBEsol": -5.43, "LDA": -5.05, "HSE06": -8.42}, "C11_C22_C33_GPa": {"r²SCAN+rVV10": [301, 323, 317], "r²SCAN": [252, 314, 305], "PBEsol": [292, 312, 303], "LDA": [344, 336, 324], "HSE06": [193, 311, 285]}, "C23_C13_C12_GPa": {"r²SCAN+rVV10": [111, 90, 116], "r²SCAN": [100, 67, 91], "PBEsol": [105, 88, 115], "LDA": [121, 112, 145], "HSE06": [83, 29, 59]}, "C44_C55_C66_GPa": {"r²SCAN+rVV10": [80, 75, 101], "r²SCAN": [78, 64, 94], "PBEsol": [75, 70, 96], "LDA": [81, 82, 108], "HSE06": [79, 53, 90]}, "Hill_bulk_and_shear_moduli_GPa": {"r²SCAN+rVV10": [174, 92], "r²SCAN": [152, 86], "PBEsol": [168, 87], "LDA": [195, 95], "HSE06": [120, 82]}, "gap_eV": {"r²SCAN+rVV10": 2.95, "r²SCAN": 3.01, "PBEsol": 2.59, "LDA": 2.5, "HSE06": 4.19}, "lattice_constants_A": {"r²SCAN+rVV10": [5.306, 5.097, 5.104], "r²SCAN": [5.329, 5.112, 5.122], "PBEsol": [5.291, 5.089, 5.093], "LDA": [5.243, 5.051, 5.049], "HSE06": [5.322, 5.097, 5.111]}, "what_explains_them_in_r²SCAN+rVV10": {"volume_per_cation_site_A3": 34.51, "density_g_per_cm3": 6.078, "by_element": {"Nb": {"coordination": 6.3, "bond_A": 2.04, "bader_charge_e": 2.87, "mean_born_charge_e": 6.25, "shift_against_O_pm_per_MV_per_cm": 1.06, "shift_against_O_pm_per_percent_of_strain": -1.19}, "Zr": {"coordination": 6.6, "bond_A": 2.145, "bader_charge_e": 2.68, "mean_born_charge_e": 5.43, "shift_against_O_pm_per_MV_per_cm": 0.99, "shift_against_O_pm_per_percent_of_strain": -1.06}, "Ba": {"coordination": 6.8, "bond_A": 2.517, "bader_charge_e": 1.54, "mean_born_charge_e": 2.88, "shift_against_O_pm_per_MV_per_cm": 1.09, "shift_against_O_pm_per_percent_of_strain": -2.66}, "O": {"coordination": 3.1, "bond_A": 2.129, "bader_charge_e": -1.32, "mean_born_charge_e": -2.69}}, "largest_shear_stress_that_the_held_shape_leaves_GPa": 0.7, "anions'_mean_polar_shift_A": 0.302, "effective_polar_frequency_per_cm": 283, "ions'_part_of_the_permittivity_33": {"linear": 24.8, "between fields of ±1 MV/cm": 24.8}, "with_the_ions_clamped": {"e33_C_per_m2": 0.64, "C33_GPa": 399}, "ions'_part_of_e33_C_per_m2": {"linear": -2.23, "between strains of ±0.5%": -2.24}}}, "tetragonal (P4₂/nmc)": {"mean_static_permittivity": {"r²SCAN+rVV10": 36.8, "r²SCAN": 37.3, "PBEsol": 37.4, "LDA": 33.1, "HSE06": 29.9}, "static_permittivity's_principal_values": {"r²SCAN+rVV10": [20.1, 40.0, 50.3], "r²SCAN": [20.0, 38.1, 53.8], "PBEsol": [21.5, 39.5, 51.2], "LDA": [20.9, 36.4, 41.8], "HSE06": [18.2, 26.5, 44.9]}, "mean_optical_permittivity": {"r²SCAN+rVV10": 5.08, "r²SCAN": 5.03, "PBEsol": 5.55, "LDA": 5.56, "HSE06": 4.57}, "gap_eV": {"r²SCAN+rVV10": 3.35, "r²SCAN": 3.43, "PBEsol": 2.97, "LDA": 2.88, "HSE06": 4.73}, "lattice_constants_A": {"r²SCAN+rVV10": [5.331, 5.133, 5.143], "r²SCAN": [5.371, 5.144, 5.162], "PBEsol": [5.308, 5.127, 5.132], "LDA": [5.242, 5.09, 5.094], "HSE06": [5.44, 5.104, 5.198]}, "share_of_Hf_and_Zr_with_eight_bonds_of_those_that_vacancies_allow": {"r²SCAN+rVV10": 0.35, "r²SCAN": 0.19, "PBEsol": 0.35, "LDA": 0.35, "HSE06": 0.04}, "no_value": {"r²SCAN+rVV10": "It's unstable against some strain, so nothing that rests on its stiffness is given."}, "what_explains_them_in_r²SCAN+rVV10": {"volume_per_cation_site_A3": 35.18, "density_g_per_cm3": 5.963, "by_element": {"Nb": {"coordination": 5.2, "bond_A": 1.963, "bader_charge_e": 2.84, "mean_born_charge_e": 6.16, "shift_against_O_pm_per_MV_per_cm": 1.12}, "Zr": {"coordination": 6.3, "bond_A": 2.141, "bader_charge_e": 2.69, "mean_born_charge_e": 5.43, "shift_against_O_pm_per_MV_per_cm": 1.48}, "Ba": {"coordination": 7.8, "bond_A": 2.554, "bader_charge_e": 1.56, "mean_born_charge_e": 2.91, "shift_against_O_pm_per_MV_per_cm": 1.55}, "O": {"coordination": 2.9, "bond_A": 2.113, "bader_charge_e": -1.32, "mean_born_charge_e": -2.68}}, "largest_shear_stress_that_the_held_shape_leaves_GPa": 1.4, "anions'_mean_tetragonal_shift_along_a_b_c_A": [0.34, 0.06, 0.02], "effective_polar_frequency_per_cm": 242, "ions'_part_of_the_permittivity_33": {"linear": 34.6, "between fields of ±1 MV/cm": 34.8}}}, "monoclinic (P2₁/c)": {"mean_static_permittivity": {"r²SCAN+rVV10": 24.0, "r²SCAN": 23.7, "PBEsol": 24.9, "LDA": 22.4, "HSE06": 23.2}, "static_permittivity's_principal_values": {"r²SCAN+rVV10": [18.4, 26.0, 27.7], "r²SCAN": [18.8, 24.9, 27.5], "PBEsol": [19.2, 27.1, 28.5], "LDA": [17.8, 24.1, 25.4], "HSE06": [18.0, 24.2, 27.4]}, "mean_optical_permittivity": {"r²SCAN+rVV10": 5.06, "r²SCAN": 5.0, "PBEsol": 5.5, "LDA": 5.51, "HSE06": 4.57}, "Hill_bulk_and_shear_moduli_GPa": {"r²SCAN+rVV10": [131, 71]}, "gap_eV": {"r²SCAN+rVV10": 3.12, "r²SCAN": 3.11, "PBEsol": 2.73, "LDA": 2.74, "HSE06": 4.47}, "lattice_constants_A": {"r²SCAN+rVV10": [5.307, 5.174, 5.244], "r²SCAN": [5.361, 5.206, 5.235], "PBEsol": [5.305, 5.171, 5.23], "LDA": [5.239, 5.122, 5.202], "HSE06": [5.437, 5.214, 5.167]}, "what_explains_them_in_r²SCAN+rVV10": {"angles_deg": [90.0, 90.0, 98.4], "volume_per_cation_site_A3": 35.61, "density_g_per_cm3": 5.89, "by_element": {"Nb": {"coordination": 6.2, "bond_A": 2.03, "bader_charge_e": 2.85, "mean_born_charge_e": 6.18, "shift_against_O_pm_per_MV_per_cm": 0.76}, "Zr": {"coordination": 6.6, "bond_A": 2.142, "bader_charge_e": 2.68, "mean_born_charge_e": 5.38, "shift_against_O_pm_per_MV_per_cm": 0.77}, "Ba": {"coordination": 6.8, "bond_A": 2.499, "bader_charge_e": 1.54, "mean_born_charge_e": 2.91, "shift_against_O_pm_per_MV_per_cm": 0.81}, "O": {"coordination": 3.2, "bond_A": 2.127, "bader_charge_e": -1.32, "mean_born_charge_e": -2.66}}, "largest_shear_stress_that_the_held_shape_leaves_GPa": 1.3, "effective_polar_frequency_per_cm": 312, "ions'_part_of_the_permittivity_33": {"linear": 21.2, "between fields of ±1 MV/cm": 21.3}}}}, "changes": {"from": "ZrO2, stress-free", "the polar phase's mean static permittivity": {"r²SCAN+rVV10": 3.8, "r²SCAN": 4.8, "PBEsol": 3.9, "LDA": 3.0, "HSE06": 6.2, "methods_agree_on_the_sign": "yes"}, "the polar phase's e33, in C/m²": {"r²SCAN+rVV10": 0.06, "r²SCAN": -0.29, "PBEsol": -0.07, "LDA": 0.16, "HSE06": -0.98, "methods_agree_on_the_sign": "no"}, "the polar phase's d33 with its plane clamped, in pm/V": {"r²SCAN+rVV10": -0.65, "r²SCAN": -1.98, "PBEsol": -1.14, "LDA": -0.29, "HSE06": -4.86, "methods_agree_on_the_sign": "yes"}, "the tetragonal phase's mean static permittivity": {"r²SCAN+rVV10": -11.9, "r²SCAN": -19.5, "PBEsol": -14.1, "LDA": -7.1, "HSE06": -22.4, "methods_agree_on_the_sign": "yes"}, "the monoclinic phase's mean static permittivity": {"r²SCAN+rVV10": 4.2, "r²SCAN": 3.6, "PBEsol": 4.3, "LDA": 2.9, "HSE06": 4.0, "methods_agree_on_the_sign": "yes"}}, "r²SCAN+rVV10_structure_of_the_polar_phase": {"cell_A": [[10.612, 0.0, 0.0], [0.0, 10.195, 0.0], [0.0, 0.0, 10.207]], "fractional_positions": {"Nb": "0.9887 0.9902 0.9967; 0.4801 0.4882 0.4976; 0.5231 0.2557 0.2492; 0.2688 0.4815 0.7602", "Zr": "0.9844 0.9952 0.5012; 0.0136 0.7616 0.7472; 0.0207 0.7581 0.2497; 0.9889 0.4935 0.0022; 0.9848 0.4945 0.4976; 0.0140 0.2621 0.7522; 0.0119 0.2614 0.2534; 0.7621 0.9837 0.7511; 0.7666 0.9928 0.2459; 0.7397 0.7664 0.9960; 0.7355 0.7638 0.4904; 0.7700 0.4948 0.2445; 0.7415 0.2549 0.9925; 0.7370 0.2569 0.5010; 0.4833 0.9927 0.0021; 0.4877 0.9903 0.5007; 0.5186 0.7569 0.2461; 0.4851 0.4799 0.0060; 0.5125 0.2516 0.7442; 0.2618 0.9996 0.7465; 0.2652 0.9934 0.2511; 0.2380 0.7590 0.0048; 0.2352 0.7627 0.5017; 0.2662 0.4924 0.2510; 0.2316 0.2517 0.0044; 0.2335 0.2610 0.5019", "Ba": "0.7496 0.5054 0.7546; 0.5002 0.7481 0.7567", "O": "0.8790 0.8730 0.8843; 0.8851 0.8573 0.6235; 0.8676 0.8581 0.3695; 0.8964 0.8661 0.1222; 0.9646 0.5987 0.8316; 0.8270 0.5993 0.5320; 0.9446 0.5858 0.3031; 0.8197 0.5901 0.0600; 0.8864 0.3434 0.8861; 0.8931 0.3514 0.6151; 0.8633 0.3586 0.3718; 0.8867 0.3562 0.1270; 0.9410 0.0883 0.8278; 0.8213 0.0923 0.5680; 0.9325 0.0938 0.3212; 0.8190 0.0853 0.0655; 0.6276 0.9325 0.8908; 0.6368 0.9011 0.6113; 0.6149 0.8961 0.3684; 0.6344 0.8909 0.1282; 0.7251 0.7272 0.8106; 0.5742 0.6398 0.5301; 0.6905 0.6675 0.2974; 0.5665 0.6568 0.0487; 0.5980 0.3615 0.8901; 0.6098 0.3886 0.6007; 0.6071 0.3912 0.3635; 0.6405 0.3898 0.1249; 0.6956 0.1678 0.8034; 0.5713 0.1549 0.5668; 0.6846 0.1634 0.3170; 0.5695 0.1579 0.0872; 0.3453 0.8818 0.8876; 0.3671 0.8724 0.6107; 0.3696 0.8611 0.3685; 0.3853 0.8517 0.1242; 0.4370 0.5345 0.8145; 0.3285 0.5895 0.5709; 0.4373 0.5847 0.3179; 0.3187 0.5844 0.0704; 0.3519 0.3389 0.8779; 0.3778 0.3613 0.6268; 0.3681 0.3593 0.3790; 0.3924 0.3476 0.1351; 0.4348 0.0921 0.8216; 0.3248 0.1055 0.5753; 0.4382 0.1063 0.3185; 0.3170 0.0928 0.0783; 0.1098 0.8876 0.8809; 0.1302 0.8978 0.6273; 0.1185 0.8937 0.3762; 0.1363 0.8998 0.1237; 0.2128 0.6530 0.8131; 0.0739 0.6610 0.5699; 0.1904 0.6614 0.3200; 0.0755 0.6612 0.0739; 0.1262 0.4010 0.8738; 0.1415 0.3980 0.6304; 0.1163 0.3939 0.3756; 0.1371 0.3871 0.1264; 0.1780 0.1581 0.8267; 0.0721 0.1585 0.5728; 0.1836 0.1594 0.3206; 0.0594 0.1505 0.0682"}}, "notes_on_the_results": {"doubts": ["In every method the tetragonal cell has distorted with the cell's own period, and only 4 to 35% of the Hf and Zr that could have eight bonds keep them. That can halve its permittivity.", "In r²SCAN+rVV10 the tetragonal cell would deform if it were wholly free, so its permittivity is only that of a held cell. The other methods weren't tested for that.", "In HSE06 the monoclinic cell lies 27% of the way from the pure phase to the tetragonal phase, so its permittivity can be far from an undistorted one's."]}, "run_times": ["one phase's search with PET-MAD, and its r²SCAN+rVV10 relaxations in our DFT code, 6 runs (96 atoms): 133 to 904 s each on 8 vCPUs (Intel Xeon).", "r²SCAN+rVV10 relaxations and responses to fields and strains, for 3 phases, in our DFT code (96 atoms): 17,422 s on 16 vCPUs (Intel Xeon).", "the phases relaxed again in r²SCAN, in our DFT code, with steps from PET-MAD (96 atoms): 152 s on 8 vCPUs (AMD EPYC).", "r²SCAN relaxations and responses to fields and strains, for 3 phases, in our DFT code (96 atoms): 1,272 s on 16 vCPUs (AMD EPYC).", "the phases relaxed again in PBEsol, in our DFT code, with steps from PET-MAD (96 atoms): 118 s on 8 vCPUs (Intel Xeon).", "PBEsol relaxations and responses to fields and strains, for 3 phases, in our DFT code (96 atoms): 1,990 s on 16 vCPUs (Intel Xeon).", "the phases relaxed again in LDA, in our DFT code, with steps from PET-MAD (96 atoms): 226 s on 8 vCPUs (Intel Xeon).", "LDA relaxations and responses to fields and strains, for 3 phases, in our DFT code (96 atoms): 913 s on 16 vCPUs (AMD EPYC).", "HSE06 relaxations and responses to fields and strains, for 3 phases, in our DFT code (96 atoms): 435 s on one H100."]}